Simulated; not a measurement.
{"property": "migration barrier of a dopant or an impurity", "host": "MoS2", "host_structure": "bulk 2H", "guest": "Hf", "defect": "interstitial Hf", "charge": 0, "unpaired_electrons": 0, "choice_of_charge": "A rough first look in r²SCAN tried the charges +4, +3, +2, +1 and 0. This one was taken as the lowest of those over part of the gap. It needn't be the stable one at a given Fermi level.", "definition": "The highest point of the lowest path that was found on which the guest can travel without end in at least one direction, counted from the defect's lowest form (a form is a relaxed local minimum), at a fixed charge and spin. As for diffusion in equilibrium, the path needn't pass through that form, though a guest that starts there has to get out of it first. The guest may take a host atom's site while that atom stays beside it (within 3.3 Å for the lowest form, unless the path has a lower one, and about 4.7 Å on the way, or 0.3 Å more in the larger cell). It leaves out the energy to form the defect, and any trapping at others.", "method": "Plane-wave PAW DFT in our DFT code, on the host's measured lattice (Physical Review B 65, 092105, 2002), with the supercell fixed and all atoms free, but for one far atom in each layer, whose two coordinates along the layer were fixed to keep the layers in register. Forms were relaxed from many starts and joined by climbing-image elastic bands, in r²SCAN at 420 eV, in 72 sites with one mean-value k-point. The search then went on from its low forms and hops in 192 sites with one mean-value k-point. In all it took 250 relaxations and 209 bands in r²SCAN. r²SCAN's barrier is from single points on the deciding structures, at 520 eV with 2×2×2 k-points. HSE06's adds to each of those the change from r²SCAN to HSE06 in the 72-site cell, where both relaxed the forms and the bands. HSE06 had no search of its own. The barrier has no spin polarisation. Single points at 420 eV, with the searches' k-points, then tested the lowest form and the highest saddle against r²SCAN's triplet and, if that lay under 2.5 eV above, against a start with opposite spins. Warnings about magnetism can come from those. There is no zero-point, thermal, spin–orbit or added dispersion term.", "known_errors": "Against measured barriers of interstitials, r²SCAN missed 13 in covalent semiconductors, mostly silicon, by 0.11 eV on average (at worst 0.75 too low); 5 of H, Li and He in TiO₂, SnO₂ and In₂O₃ by 0.42 eV on average (at worst 1.15 too low); and 10 loosely measured ones, most in nitrides, by 0.43 eV on average (at worst 1.15 too low). HSE06 did about as well. None was of a halogen or in HfO₂, ZrO₂ or Al₂O₃, and a measured barrier can include trapping or be along a harder direction. The search can miss a lower form or path. A second one, with other random starts and twice the effort, moved 3 of 97 barriers by over 0.1 eV. VASP, on the same structures, came within 0.02 eV of 18 r²SCAN barriers of closed-shell defects in hosts with a gap, on average, and 0.11 at worst.", "doubts": ["Some of these results are doubtful; see the notes after them."], "migration_barrier_eV": {"r2SCAN": 1.25, "HSE06": 1.51}, "r2SCAN_barrier_is_for_travel": "within the (0 0 1) plane", "directions": {"about": "These are r²SCAN's as relaxed, and those by extent count from form A. Directions and planes are in the conventional cell, and stand for their equivalents, which together may span more dimensions than one path does. All but the lowest had a lighter search, and so are upper bounds.", "r2SCAN_barriers_by_extent_of_travel_eV": {"within the (0 0 1) plane": 1.25, "in all three dimensions": 2.42}, "if_it_never_rests_on_a_host_site": {"r2SCAN_barrier_eV": 0.93, "from_a_form_whose_r2SCAN_energy_is_eV": 0.32, "which_is": "Hf between the sites. Nearest to the guest are 6 S at 2.46 to 2.47 Å."}}, "path": {"about": "Structures and energies here are r²SCAN's as relaxed, before the final single points, and energies count from form A. A letter stands for all of a form's copies by symmetry, and a hop may be taken either way. Up to five of the lowest forms are listed, with those on the path. Other atoms than those named may lie well off their sites.", "forms": {"A": {"r2SCAN_energy_eV": 0.0, "is": "Hf 0.4 Å from a site of Mo, with a displaced Mo atom 3.0 Å from it. Nearest to the guest are 6 S at 2.44 to 2.56 Å and 1 Mo at 3.02 Å."}, "B": {"r2SCAN_energy_eV": 0.31, "is": "Hf on a site of Mo, with a displaced Mo atom 2.9 Å from it. Nearest to the guest are 6 S at 2.43 to 2.71 Å and 1 Mo at 2.85 Å."}, "C": {"r2SCAN_energy_eV": 0.32, "is": "Hf between the sites. Nearest to the guest are 6 S at 2.46 to 2.47 Å."}, "D": {"r2SCAN_energy_eV": 0.41, "is": "Hf between the sites. Nearest to the guest are 3 S at 2.30 to 2.32 Å and 3 S at 2.66 to 2.72 Å."}, "E": {"r2SCAN_energy_eV": 0.98, "is": "Hf on a site of Mo, with a displaced Mo atom 3.0 Å from it. Nearest to the guest are 6 S at 2.48 to 2.63 Å and 1 Mo at 3.05 Å."}}, "hops": [{"hop": 1, "between": ["D", "C"], "largest_moves": "Hf by 0.4 Å and S by 0.4 Å", "r2SCAN_energies_along_it_eV": [0.41, 0.42, 0.46, 0.58, 0.32]}, {"hop": 2, "between": ["D", "D"], "largest_moves": "Hf by 3.2 Å", "r2SCAN_energies_along_it_eV": [0.43, 0.61, 0.99, 1.25, 0.98, 0.73, 0.56, 0.42], "is_the_highest": true, "its_moments_or_occupations_change_on_the_way": true}], "a_sequence_of_hops_that_repeats": [1, 2, 1], "at_the_highest_saddle": "Nearest to the guest are 4 S at 2.28 to 2.42 Å and 1 Mo at 2.75 Å.", "r2SCAN_top_of_the_lowest_path_found_that_passes_through_A_as_relaxed_eV": 2.42}, "other_spins_with_energies_over_this_lowest_form": [{"unpaired_electrons": 2, "lowest_form_eV": {"r2SCAN": 0.44}, "top_of_its_path_eV": {"r2SCAN": 1.14}}], "r2SCAN_as_relaxed_by_sites_in_the_supercell_eV": {"72": 1.22, "192": 1.25, "72, for the larger cell's form and saddle": 1.24}, "structures": {"about": "The cells are the host's measured ones. The atoms are those within 4.5 Å of the guest, in Å from it, as r²SCAN relaxed them. The saddle needn't lie beside the lowest form.", "space_group": "P6_3/mmc (194)", "conventional_cell_ang": [[3.169, 0.0, 0.0], [-1.585, 2.744, 0.0], [0.0, 0.0, 12.324]], "supercell_ang": [[12.676, 0.0, 0.0], [-6.338, 10.978, 0.0], [0.0, 0.0, 24.648]], "lowest_form": ["Hf 0.00 0.00 0.00", "S 1.73 1.00 -1.40", "S -1.73 1.00 -1.40", "S 0.00 -2.00 -1.40", "S 1.62 0.93 1.74", "S -1.61 0.93 1.75", "S 0.00 -1.87 1.75", "Mo 0.00 0.00 3.02", "Mo -3.22 -0.02 0.26", "Mo -1.63 -2.78 0.26", "Mo 1.63 -2.78 0.26", "Mo -1.59 2.80 0.26", "Mo 3.22 -0.02 0.25", "Mo 1.59 2.80 0.25", "S 3.20 -1.85 -1.28", "S -3.20 -1.85 -1.28", "S 0.00 3.69 -1.28", "S 0.00 3.66 1.83", "S 3.17 -1.83 1.83", "S -3.17 -1.83 1.83", "S 0.00 0.00 -4.28"], "highest_saddle": ["Hf 0.00 0.00 0.00", "S -0.04 -2.20 -0.57", "S 1.66 1.39 -0.99", "S -1.70 1.37 -0.99", "S -0.04 0.49 2.37", "Mo -0.02 0.65 -2.68", "S 1.56 -2.29 2.25", "S 3.15 -1.44 -0.94", "S -1.62 -2.29 2.25", "S -3.21 -1.45 -0.93", "Mo 1.57 -2.41 -2.45", "Mo -1.62 -2.41 -2.45", "S 3.11 0.44 2.25", "S -3.18 0.44 2.25", "Mo -0.03 -1.41 3.82", "Mo 3.18 0.39 -2.53", "Mo -3.23 0.38 -2.52", "S -0.03 -1.39 -3.93", "S -0.02 4.05 -1.04", "S 1.56 3.17 2.25", "S -1.62 3.17 2.25", "Mo 1.61 3.16 -2.58", "Mo -1.66 3.15 -2.57", "Mo 1.59 1.38 3.86", "Mo -1.66 1.38 3.86"]}, "notes_on_the_results": {"doubts": ["In r²SCAN a form with the displaced host atom further from the guest, or the host further rearranged, lies up to 0.3 eV below the lowest compact form. It isn't the zero here, so the barrier may be too low by that much, or the defect may break up before it travels.", "If the spin changes on the way, to 2 unpaired electrons, the barrier in r²SCAN could be as low as 1.14 eV. The crossing between the spins wasn't calculated."]}, "warnings_in_any_run_including_those_set_aside": {"cutoff_below_recommended": "The cutoff of 420 eV is below the recommended 500 eV.", "lost_moment": "At the first end point and image 1 and image 2 and image 7 and the last end point: An atom or the cell lost its initial magnetic moment.", "changed_orbitals": "An atom's p, d or f electrons moved to other orbitals or atoms between two SCF runs.", "neb_end_point": "The last end point has a residual force of 0.158 eV/Å, so the barrier from this end point is underestimated.", "neb_electronic_states": "The barrier may be based on energies from two different electronic states.", "barrier_in_doubt": "The path is highest at an end point, so it has no barrier, to the accuracy of force_tolerance.", "changed_spin": "The magnetic moment of an atom or the cell changed by 0.1 Bohr magnetons between two SCF runs.", "changed_order": "The magnetic order differs from the initial order or from that of an earlier SCF run.", "gap_may_close": "The band gap may be spurious or overestimated because this calculation uses exact exchange with too few k-points."}, "run_times": ["a first look at one charge, with several r²SCAN relaxations side by side, in our DFT code (73 atoms): 571 s on 16 vCPUs (AMD EPYC).", "a stretch of the search, which is many r²SCAN relaxations and elastic bands, in our DFT code, 11 runs (73 to 193 atoms): 4,627 to 7,491 s each on 16 vCPUs (AMD EPYC).", "r²SCAN single point, in our DFT code, 6 runs (73 atoms): 11 to 42 s each on 16 vCPUs (AMD EPYC, Intel Xeon).", "r²SCAN single point, at the higher cutoff and on the finer mesh, in our DFT code, 6 runs (193 atoms): 266 to 646 s each on 16 vCPUs (AMD EPYC).", "relaxations in r²SCAN and then in HSE06, in our DFT code, 3 runs (73 atoms): 112 to 747 s each on 16 vCPUs (AMD EPYC).", "elastic bands in r²SCAN and then in HSE06, with their ends' relaxations, in our DFT code, 3 runs (73 atoms): 1,452 to 3,404 s each on 16 vCPUs (AMD EPYC).", "HSE06 single point, in our DFT code, 2 runs (73 atoms): 125 to 180 s each on 16 vCPUs (AMD EPYC).", "r²SCAN single points that test a closed shell against spin-polarised states, in our DFT code (193 atoms): 904 s on 16 vCPUs (AMD EPYC).", "r²SCAN and HSE06 single points that test a closed shell against spin-polarised states, in our DFT code, 2 runs (73 atoms): 705 to 778 s each on 16 vCPUs (AMD EPYC).", "a stretch of the search, which is many r²SCAN relaxations and elastic bands, in our DFT code, 2 runs (193 atoms): 4,334 to 6,412 s each on 32 vCPUs (AMD EPYC).", "elastic bands in r²SCAN and then in HSE06, with their ends' relaxations, in our DFT code (73 atoms): 3,536 s on 32 vCPUs (AMD EPYC)."]}